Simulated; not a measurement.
{"formula": "CoCl2", "space_group": "R-3m", "property": "the band gap in LAK, TASK, mTASK or HLE17, semilocal stand-ins for a hybrid", "method": {"name": "a meta-GGA made for gaps, starting from the crystal as relaxed in r²SCAN+U+rVV10 (U = 2.3 eV on Co)", "program": "VASP 6.6.1", "settings": {"functional": "TASK"}, "run_in": "TASK", "in_general": "Each meta-GGA is self-consistent on the ground state's structure and magnetic order, without spin–orbit coupling. Against measured gaps, our mean signed errors for s–p semiconductors and for insulators over 4.5 eV were: TASK +0.1 and −0.5 eV, mTASK +0.4 and +0.5, LAK −0.2 and −2.4, HLE17 −0.3 and −1.7, and r²SCAN −0.6 and −2.5. All were low for oxides with empty d shells, and TASK averaged −0.7 in oxides and fluorides. VASP gives the levels, and our own scripts find the band edges. Any check in GPAW calls Libxc through a wrapper of our own for LAK and HLE17, and makes some of its PAW files afresh."}, "structure": {"cell": {"a": 3.555, "c": 17.177}, "sites": [["Co", "3a", 0, 0, 0], ["Cl", "6c", 0, 0, 0.2559]], "relaxed_in": "r²SCAN+U+rVV10 (U = 2.3 eV on Co)", "starting_structure": "a measured one from the Crystallography Open Database"}, "values": {"band_gap_in_TASK_in_eV": 1.27, "excess_of_the_least_direct_gap_over_the_band_gap_in_TASK_in_eV": 0.05}, "notes_on_the_results": {"notes": ["Band gap in TASK, by VASP, on the structure and in the magnetic order that r²SCAN+U+rVV10 gave: 1.27 eV, indirect. The least direct gap is 1.32 eV. That is in the zone of the magnetic cell, which is twice as large as the crystal's primitive cell and folds its bands. It has no U, but was started by a run in r²SCAN with one, in the ground state's filling of the d orbitals, and kept that filling.", "Band gap in r²SCAN+U+rVV10 itself, by our DFT code in the ground state: 3.16 eV, indirect.", "Moments within atomic spheres in TASK: Co 2.68 μB (r²SCAN+U+rVV10 has 2.67)."]}, "run_times": {"this_calculation": ["VASP, TASK ground state and band-edge search, including its r²SCAN+U start (6 atoms, 100 k-points, spin-polarised): 2.9 min on 16 vCPUs (AMD EPYC)."]}}